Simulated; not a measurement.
{"formula": "CaAu2GeS4", "space_group": "I222", "property": "second-order optical susceptibility", "method": {"name": "r²SCAN perturbation theory to third order, for the electrons at low frequency with the ions held, on the structure from r²SCAN+rVV10", "program": "The DFT code, with our own scripts for the figures over directions", "known_error": "In our tests on CdTe, ZnGeP₂, GaAs and ZnO, whose gaps in r²SCAN are under 1.5 eV, the largest entries were 1.2, 1.2, 1.35 and 3.2 times those measured with infrared light (ZnO's by Zu et al., arXiv:2304.14532), and a smaller entry was far rougher."}, "notes": ["The response has local fields but no excitons, and keeps r²SCAN's own gap, which is about 1.2 eV on its k-mesh, though a mesh can miss the band edges.", "d is half of χ⁽²⁾, in Voigt's notation with x, y and z along a, b and c. Symmetry, and Kleinman's at low frequency, gives the entries that aren't listed, and all change sign in the inverted crystal.", "A powder's d is Kurtz and Perry's root mean square over orientations, which ignores phase matching. The largest d is a size, without its sign.", "Miller's ratio is the powder's d over the cube of the mean linear susceptibility.", "The values leave out spin–orbit coupling.", "The remaining notes are on the crystal's structure and ground state.", "The gap in r²SCAN+rVV10 is typically 20 to 30% too narrow, by our tests."], "caution": "The crystal's structure or ground state is in some doubt; see the notes after the results.", "structure": {"cell": {"a": 6.297, "b": 6.92, "c": 8.454}, "sites": [["Ca", "2a", 0, 0, 0], ["Au", "4h", 0.5, 0.2836, 0], ["Ge", "2d", 0, 0.5, 0], ["S", "8k", 0.1973, 0.3074, 0.1552]], "relaxed_in": "r²SCAN+rVV10", "starting_structure": "a calculated one from the Alexandria database"}, "values": {"powder_d_pm_per_V": 7.39, "largest_d_with_pump_and_harmonic_polarised_alike_pm_per_V": 10.1, "light_polarised_for_that_d": "at θ = 55° from z and φ = 45° from x", "d_pm_per_V": {"d14": -8.75}, "refractive_indices_for_light_polarised": {"along a": 2.657, "along b": 2.413, "along c": 2.432}, "miller_ratio_pm_per_V": 0.051}, "ground_state": {"method": "r²SCAN+rVV10", "program": "dft", "energy_above_hull_meV_per_atom": 59, "magnetic_order": "none"}, "notes_on_the_results": {"notes": ["The remaining notes are on the crystal's structure and ground state.", "In a separate calculation of its elastic constants at 0 K, a strain lowered the structure's energy, so it came out mechanically unstable. These values are for it undistorted."]}, "run_times": {"this_property": ["r²SCAN DFPT Raman tensors and χ⁽²⁾ with their ground state (8 atoms, 4×4×4 k-mesh, 7×7×7 k-mesh for the density and further k-points of its own for the field's response): 4.9 min on 16 vCPUs (Intel Xeon)."]}}